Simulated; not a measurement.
{"formula": "La3Ag3Al8", "space_group": "Immm", "property": "orbital make-up of the electronic states", "method": {"name": "r²SCAN, with Löwdin's projections of the states", "program": "our DFT code", "known_error": "In our tests on 61 crystals, our DFT code and VASP agreed within 0.05 eV on a centre and 1 point on a share nine times in ten, but another choice of orbitals often changes a share by 10 to 60% of itself, and typically moves a centre by 0.1 eV, or by 0.3 for an early metal's d and 0.7 for a metal's p."}, "notes": ["Our DFT code projects the states on free atoms' orbitals, made orthogonal by Löwdin's method, and our own script averages over energy, so counts and shares are approximate.", "A shell's centre is the mean energy of the middle 80% of its filled states, over all its element's atoms, and its marks are the means around their 10% and 90% points. Its count includes its share of the bonds, so a formally empty shell has one too.", "Energies are from the Fermi level, and states are counted down to −12 eV, or −17 for La 5d and Al 3p. A shell may have gaps between its marks, so its centre is a mean and needn't be a level. Weight in a distant band can pull a mark far out, and the centre too.", "Densities of states are of both spins, and are converged to about 5%, except beside narrow peaks and in dips. Those at the Fermi level are averaged over about 0.1 eV, so beside a steep edge they take in its tail.", "The rest of the states lies in shells that aren't named, such as most elements' outer s, or in no orbital, as between the atoms. Most metals' empty p shells aren't projected on, so their neighbours' counts and shares take in part of that weight.", "The d shell of La is wide enough to take in part of the neighbours' states, so its weight in the filled states and at the Fermi level can be too high.", "The f shell of La is empty in the free atom, so its count is mixed in from other states, and its weight in the filled states and at the Fermi level depends much on the projection."], "structure": {"cell": {"a": 4.541, "b": 9.802, "c": 13.244}, "sites": [["La", "2a", 0, 0, 0], ["La", "4i", 0, 0, 0.2989], ["Ag", "2d", 0.5, 0, 0.5], ["Ag", "4h", 0, 0.202, 0.5], ["Al", "8l", 0, 0.2824, 0.1349], ["Al", "8l", 0, 0.3631, 0.3396]], "relaxed_in": "r²SCAN", "starting_structure": "a calculated one from the Alexandria database"}, "values": {"filled_shells": {"La 5d": {"electrons_per_atom": 2.4, "centre_eV": -2.36, "lower_mark_eV": -6.2, "upper_mark_eV": -0.5}, "La 4f": {"electrons_per_atom": 0.1, "centre_eV": -1.79, "lower_mark_eV": -4.9, "upper_mark_eV": -0.4}, "Ag 4d": {"electrons_per_atom": 9.7, "centre_eV": -5.48, "lower_mark_eV": -6.4, "upper_mark_eV": -4.4}, "Al 3p": {"electrons_per_atom": 2.2, "centre_eV": -2.9, "lower_mark_eV": -6.6, "upper_mark_eV": -0.9}}, "states_at_the_fermi_level_per_eV_per_atom": 0.23, "mean_states_per_eV_per_atom_in_ranges_from_the_fermi_level": {"−1.5 to 0 eV": 0.45, "−0.3 to 0 eV": 0.18, "0 to 0.3 eV": 0.39, "0 to 1.5 eV": 0.52}, "shares_at_the_fermi_level_percent": {"La 5d": 45, "Al 3p": 33, "La 4f": 4, "Ag 4d": 4, "the rest": 14}, "states_at_the_fermi_level_per_eV_per_atom_of_its_element": {"La 5d": 0.49, "La 4f": 0.048, "Ag 4d": 0.038, "Al 3p": 0.14}}, "ground_state": {"method": "r²SCAN", "program": "our DFT code", "energy_above_hull_meV_per_atom": 56, "magnetic_order": "none"}, "notes_on_the_results": {"notes": ["Within 1.5 eV of the Fermi level the density of states, per eV and atom and averaged over about 0.1 eV, is highest (0.76) at the upper end of that range. Within 1.5 eV of the Fermi level it is lowest (0.18) at −0.15 eV."]}, "run_times": {"this_property": ["Our DFT code, r²SCAN single point with density of states (14 atoms, 9×9×9 k-mesh, 16×16×16 k-mesh for the density of states): 91 s on 16 vCPUs (AMD EPYC)."]}}